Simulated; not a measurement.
{"title": "The residual resistivity of Ir (fcc) with H between the sites, 12.0 for each 100 of all its sites", "composition, at.%": {"Ir": 89.3, "H": 10.7}, "the perfect crystal": "Ir (fcc), Fm-3m (225)", "series": ["The residual resistivity of Ir (fcc) with H between the sites", "The residual resistivity of Ir (fcc) with defects, about 12 for each 100 of all the crystal's sites", "The residual resistivity of conductors with H between the sites, about 12 for each 100 of all the crystal's sites"], "method": "The Kubo–Greenwood formula, summed by our own script on the levels and velocities of plane-wave PAW DFT in VASP 6.6.1, in r²SCAN, PBEsol and LDA, all on structures that PBEsol relaxed at 400 eV on 2×2×2 k-points. Each method has one self-consistent run on each cell, on 8 other inequivalent k-points, at 400 eV, with a Gaussian smearing of 0.1 eV and the PBE PAW datasets H and Ir. The runs have no spin, and no moments were tried. A periodic cell conducts perfectly by itself, so each one's conductivity, as a mean over directions, was summed with an added scattering rate η of 0.1 to 0.5 eV (a Lorentzian's half width), and fitted to 1/(ρ + aη) + cη. The result is the cells' mean ρ, and the extrapolation is our own. The atoms are at rest, so it leaves out phonons, as well as grain boundaries, surfaces, spin–orbit coupling and localisation beyond the cell.", "structures found by": "Three supercells of different shapes each had 208 Ir sites. In each, 25 H atoms were put at random, but at least 2.1 Å apart, on images of one place. That place is the lowest that the learned potential PET-MAD found for a lone one, by relaxing it from 3 holes and points between neighbours. Each cell was shaken and relaxed on PET-MAD, and PBEsol then relaxed its atoms and its cell. The disorder is frozen in, and wasn't annealed. We didn't calculate whether the crystal would hold so much, or would hold it in this form, so a real film may instead have other defects, clusters or a second phase.", "our tests": "We compared about 680 of our results with about 3 defects for each 100 sites, in PBEsol, with the dilute limit by another method and program, which they needn't match exactly. In hosts with ample carriers, about 530 defects with no spin gave a median of 0.99 times that limit, with four fifths between 0.78 and 1.22 times, and all between 0.3 and 2.5. Another 70 weak scatterers, whose limit is under 5 µΩ·cm, gave 0.8 to 2.3 times, and 34 that were run with spin 0.2 to 1.9. In semimetals and other hosts with few carriers, 46 gave 0.1 to 3.3 times. That leaves out the cases that we call unresolved and ten whose guests lay in another place, and no larger amount was compared. The functionals share these errors, so their spread is no bound on them.", "lab check": "This method narrowly passed its lab check on crystals. r²SCAN (or PBEsol, for three with moments) was off by a factor of 1.32 on average, where our limit for passing is 1.35, against the measured residual resistivities of 21 crystals with 2 to 26% of vacancies or solutes. It gave 0.6 to 1.3 times the measured value, but 3.5 times for one nitride whose perfect crystal is unstable. It put in the right order all ten pairs that differ only in amount, and whose measured values differ by over 20%. None had interstitials or exchanged atoms, and none was of NiAl, TiN, Ru, Mo, Rh or Ir.", "doubts": ["Spin–orbit coupling, which these values lack, raised the resistivity of a lone defect of their sort by 22% in our other runs."], "results": {"r²SCAN": {"the residual resistivity, in µΩ·cm": 2.6, "the same from each cell alone, µΩ·cm": [2.6, 2.6, 2.7], "the same from η of 0.2 to 0.6 eV, µΩ·cm": 3.1, "the same for the perfect crystal, which should give zero, µΩ·cm": 0.1, "states at the Fermi level, per eV and atom": 0.79, "the perfect crystal's states there": 0.81}, "PBEsol": {"the residual resistivity, in µΩ·cm": 2.7, "the same from each cell alone, µΩ·cm": [2.6, 2.6, 2.8], "the same from η of 0.2 to 0.6 eV, µΩ·cm": 3.1, "the same for the perfect crystal, which should give zero, µΩ·cm": 0.1, "states at the Fermi level, per eV and atom": 0.83, "the perfect crystal's states there": 0.84}, "LDA": {"the residual resistivity, in µΩ·cm": 2.6, "the same from each cell alone, µΩ·cm": [2.6, 2.5, 2.7], "the same from η of 0.2 to 0.6 eV, µΩ·cm": 3.0, "the same for the perfect crystal, which should give zero, µΩ·cm": 0.1, "states at the Fermi level, per eV and atom": 0.83, "the perfect crystal's states there": 0.84}}, "the methods' range, as % of their mean": 4, "the resistivity over the number of defects for each 100 of all the sites, µΩ·cm": {"r²SCAN": 0.22, "PBEsol": 0.22, "LDA": 0.22}, "the relaxed cells, in PBEsol": {"density, g/cm³": 22.2, "the perfect crystal's density, g/cm³": 22.6, "swelling over the perfect crystal with as many sites, % by volume (unsure by 0.5 points or more)": 2.2, "a guest's mean number of host atoms within 1.25 times its distance from the second nearest": {"Ir": 6.0}, "the largest principal strain of any cell against the perfect crystal, at equal volumes, % (unsure by up to 2 points)": 0.1, "rms move of the atoms from their sites, Å": 0.04, "shortest and typical distance from an atom of the first element to the nearest of the second, Å": {"H–H": [2.53, 2.7], "H–Ir": [1.86, 1.91], "Ir–Ir": [2.63, 2.68]}}, "the first cell": {"vectors, Å": [[3.868, -9.651, 9.653], [3.86, -7.73, -11.59], [13.517, 5.79, 0.008]], "atoms, Å": [["H", 13.5, -7.73, -0.02], ["H", 15.39, -0.05, -5.79], ["H", 13.52, 3.96, -0.01], ["H", 15.31, -5.82, 4.0], ["H", 13.49, -11.6, -3.85], ["H", 7.76, -5.85, -3.85], ["H", 7.72, -5.84, 0.1], ["H", 9.72, -11.61, 3.84], ["H", 3.82, -5.92, -7.75], ["H", 17.33, -9.76, 1.99], ["H", 15.45, -3.79, 5.71], ["H", 5.75, -11.43, 3.83], ["H", 9.76, 1.9, -2.01], ["H", 13.48, -0.08, -0.01], ["H", 13.59, -1.87, -5.85], ["H", 11.62, -1.99, -3.98], ["H", 11.54, -7.78, -5.8], ["H", 5.86, -9.61, -5.88], ["H", 17.31, -3.96, 3.95], ["H", 15.32, -3.95, -5.84], ["H", 5.79, -9.62, -1.85], ["H", 15.39, -7.73, 5.68], ["H", 9.73, 0.02, -3.81], ["H", 7.81, -5.87, -7.84], ["H", 19.27, -9.75, -0.04], ["Ir", 17.39, -3.89, -9.62], ["Ir", 17.38, -5.82, -7.73], ["Ir", 17.37, -7.73, -5.79], ["Ir", 15.48, -11.58, -3.87], ["Ir", 17.37, -9.65, -3.86], ["Ir", 19.32, -7.72, -3.86], ["Ir", 15.44, -13.53, -1.93], ["Ir", 17.37, -11.59, -1.94], ["Ir", 19.31, -9.64, -1.98], ["Ir", 11.57, -5.81, -9.66], ["Ir", 13.5, -3.88, -9.66], ["Ir", 15.44, -2.0, -9.67], ["Ir", 9.65, -9.67, -7.73], ["Ir", 11.58, -7.74, -7.77], ["Ir", 13.51, -5.81, -7.74], ["Ir", 15.45, -3.89, -7.78], ["Ir", 9.66, -11.6, -5.8], ["Ir", 11.58, -9.71, -5.81], ["Ir", 13.55, -7.73, -5.8], ["Ir", 15.45, -5.86, -5.79], ["Ir", 17.38, -3.89, -5.78], ["Ir", 9.67, -13.51, -3.87], ["Ir", 11.54, -11.59, -3.87], ["Ir", 13.52, -9.62, -3.86], ["Ir", 15.45, -7.73, -3.86], ["Ir", 17.38, -5.82, -3.86], ["Ir", 9.67, -15.44, -1.94], ["Ir", 11.59, -13.52, -1.94], ["Ir", 13.51, -11.59, -1.9], ["Ir", 15.45, -9.66, -1.94], ["Ir", 17.38, -7.72, -1.94], ["Ir", 15.43, -11.6, -0.02], ["Ir", 17.33, -9.65, -0.06], ["Ir", 19.32, -7.67, -0.02], ["Ir", 5.81, -7.73, -9.67], ["Ir", 7.72, -5.8, -9.72], ["Ir", 9.65, -3.87, -9.67], ["Ir", 5.81, -9.68, -7.78], ["Ir", 7.73, -7.78, -7.74], ["Ir", 9.7, -5.8, -7.73], ["Ir", 11.56, -3.89, -7.75], ["Ir", 13.49, -2.01, -7.79], ["Ir", 15.45, 0.02, -7.74], ["Ir", 5.8, -11.64, -5.8], ["Ir", 7.78, -9.68, -5.8], ["Ir", 9.62, -7.74, -5.79], ["Ir", 11.58, -5.77, -5.8], ["Ir", 13.46, -3.92, -5.79], ["Ir", 15.5, -1.96, -5.77], ["Ir", 7.74, -11.6, -3.87], ["Ir", 9.66, -9.67, -3.86], ["Ir", 11.59, -7.73, -3.82], ["Ir", 13.52, -5.8, -3.85], ["Ir", 15.46, -3.88, -3.8], ["Ir", 7.74, -13.5, -1.95], ["Ir", 9.66, -11.59, -1.94], ["Ir", 11.58, -9.66, -1.94], ["Ir", 13.52, -7.73, -1.97], ["Ir", 15.45, -5.8, -1.94], ["Ir", 17.34, -3.87, -1.93], ["Ir", 7.78, -15.43, -0.06], ["Ir", 9.67, -13.5, -0.02], ["Ir", 11.58, -11.59, -0.01], ["Ir", 13.51, -9.7, -0.01], ["Ir", 15.48, -7.72, -0.02], ["Ir", 17.38, -5.79, -0.01], ["Ir", 13.5, -11.6, 1.91], ["Ir", 15.39, -9.66, 1.91], ["Ir", 17.38, -7.67, 1.9], ["Ir", 3.88, -7.79, -7.75], ["Ir", 5.8, -5.79, -7.73], ["Ir", 7.72, -3.83, -7.74], ["Ir", 5.79, -7.7, -5.78], ["Ir", 7.72, -5.79, -5.8], ["Ir", 9.65, -3.87, -5.8], ["Ir", 11.54, -1.96, -5.86], ["Ir", 13.49, 0.05, -5.75], ["Ir", 5.79, -9.67, -3.86], ["Ir", 7.74, -7.77, -3.86], ["Ir", 9.69, -5.79, -3.85], ["Ir", 11.58, -3.92, -3.84], ["Ir", 13.56, -1.95, -3.79], ["Ir", 15.47, 0.0, -3.78], ["Ir", 5.8, -11.63, -1.95], ["Ir", 7.78, -9.66, -1.94], ["Ir", 9.67, -7.74, -1.93], ["Ir", 11.58, -5.79, -1.92], ["Ir", 13.53, -3.88, -1.92], ["Ir", 15.47, -1.94, -1.91], ["Ir", 7.74, -11.58, -0.01], ["Ir", 9.66, -9.65, 0.0], ["Ir", 11.54, -7.72, 0.0], ["Ir", 13.51, -5.75, 0.0], ["Ir", 15.45, -3.86, 0.0], ["Ir", 7.75, -13.46, 1.91], ["Ir", 9.66, -11.58, 1.87], ["Ir", 11.58, -9.65, 1.92], ["Ir", 13.49, -7.72, 1.95], ["Ir", 15.44, -5.78, 1.88], ["Ir", 17.39, -3.84, 1.88], ["Ir", 13.49, -9.66, 3.8], ["Ir", 15.44, -7.75, 3.79], ["Ir", 17.39, -5.83, 3.85], ["Ir", 3.91, -5.78, -5.74], ["Ir", 5.79, -3.89, -5.78], ["Ir", 7.76, -1.94, -5.8], ["Ir", 3.87, -7.72, -3.84], ["Ir", 5.75, -5.79, -3.84], ["Ir", 7.72, -3.82, -3.85], ["Ir", 9.61, -1.98, -3.85], ["Ir", 11.62, -0.01, -3.84], ["Ir", 13.58, 1.94, -3.81], ["Ir", 5.79, -7.68, -1.93], ["Ir", 7.72, -5.79, -1.91], ["Ir", 9.66, -3.86, -1.91], ["Ir", 11.59, -1.95, -1.87], ["Ir", 13.55, -0.01, -1.94], ["Ir", 5.8, -9.64, 0.05], ["Ir", 7.74, -7.76, 0.0], ["Ir", 9.7, -5.79, 0.01], ["Ir", 11.58, -3.86, 0.01], ["Ir", 13.52, -1.98, 0.02], ["Ir", 15.5, 0.0, 0.02], ["Ir", 5.81, -11.58, 1.87], ["Ir", 7.74, -9.63, 1.92], ["Ir", 9.66, -7.72, 1.94], ["Ir", 11.57, -5.78, 1.93], ["Ir", 13.5, -3.85, 1.93], ["Ir", 15.45, -1.92, 1.94], ["Ir", 7.74, -11.57, 3.87], ["Ir", 9.65, -9.6, 3.86], ["Ir", 11.57, -7.72, 3.85], ["Ir", 13.44, -5.77, 3.84], ["Ir", 15.41, -3.81, 3.81], ["Ir", 13.45, -7.69, 5.75], ["Ir", 15.46, -5.77, 5.87], ["Ir", 17.44, -3.83, 5.87], ["Ir", 5.83, -13.49, 3.88], ["Ir", 3.88, -3.85, -3.83], ["Ir", 5.79, -1.92, -3.8], ["Ir", 7.68, 0.0, -3.86], ["Ir", 3.87, -5.79, -1.91], ["Ir", 5.79, -3.85, -1.92], ["Ir", 7.71, -1.94, -1.91], ["Ir", 9.63, -0.05, -1.86], ["Ir", 11.64, 1.93, -1.87], ["Ir", 13.54, 3.87, -1.94], ["Ir", 3.86, -7.71, 0.01], ["Ir", 5.75, -5.78, 0.01], ["Ir", 7.72, -3.82, 0.01], ["Ir", 9.65, -1.94, 0.02], ["Ir", 11.54, -0.01, 0.03], ["Ir", 13.54, 1.93, 0.03], ["Ir", 5.8, -7.71, 1.93], ["Ir", 7.73, -5.78, 1.99], ["Ir", 9.66, -3.85, 1.95], ["Ir", 11.58, -1.93, 1.95], ["Ir", 13.52, 0.0, 1.99], ["Ir", 5.85, -9.57, 3.87], ["Ir", 7.74, -7.71, 3.87], ["Ir", 9.65, -5.79, 3.86], ["Ir", 11.58, -3.85, 3.87], ["Ir", 13.51, -1.92, 3.86], ["Ir", 15.46, 0.0, 3.87], ["Ir", 5.83, -11.57, 5.86], ["Ir", 7.74, -9.63, 5.81], ["Ir", 9.66, -7.71, 5.79], ["Ir", 11.57, -5.78, 5.79], ["Ir", 13.46, -3.84, 5.8], ["Ir", 15.45, -1.86, 5.81], ["Ir", 11.54, -7.72, 7.74], ["Ir", 13.5, -5.75, 7.75], ["Ir", 15.44, -3.84, 7.77], ["Ir", 1.96, -3.85, -1.92], ["Ir", 3.88, -1.92, -1.92], ["Ir", 5.79, 0.01, -1.92], ["Ir", 3.87, -3.86, 0.01], ["Ir", 5.79, -1.93, 0.01], ["Ir", 7.71, -0.01, 0.02], ["Ir", 9.64, 1.93, 0.05], ["Ir", 11.54, 3.86, 0.01], ["Ir", 3.87, -5.78, 1.94], ["Ir", 5.8, -3.85, 1.94], ["Ir", 7.72, -1.94, 1.94], ["Ir", 9.65, -0.01, 1.95], ["Ir", 11.58, 1.91, 1.95], ["Ir", 3.88, -7.67, 3.86], ["Ir", 5.8, -5.79, 3.87], ["Ir", 7.73, -3.86, 3.86], ["Ir", 9.66, -1.93, 3.86], ["Ir", 11.58, -0.01, 3.87], ["Ir", 5.82, -7.7, 5.81], ["Ir", 7.73, -5.79, 5.79], ["Ir", 9.66, -3.86, 5.75], ["Ir", 11.59, -1.92, 5.79], ["Ir", 5.83, -9.63, 7.73], ["Ir", 7.74, -7.71, 7.73], ["Ir", 9.66, -5.83, 7.72], ["Ir", 1.99, -1.93, 0.01], ["Ir", 3.87, 0.0, 0.0], ["Ir", 5.79, 1.93, 0.01], ["Ir", 1.95, -3.87, 1.94], ["Ir", 3.88, -1.93, 1.93], ["Ir", 5.8, -0.01, 1.93], ["Ir", 3.88, -3.87, 3.86], ["Ir", 3.88, -5.78, 5.79], ["Ir", 3.88, -7.69, 7.73], ["Ir", 7.75, -17.32, -1.95]]}, "run_times": ["relaxations with the learned potential PET-MAD, and not DFT, 5 runs (59 to 233 atoms): 31 to 72 s each on 4 vCPUs (AMD EPYC).", "PBEsol relaxation, in VASP, 4 runs (208 to 233 atoms): 1,807 to 10,036 s each on 32 vCPUs (AMD EPYC).", "r²SCAN single point with optical matrix elements, in VASP, 6 runs (208 to 233 atoms): 3,081 to 9,539 s each on 32 vCPUs (AMD EPYC, Intel Xeon).", "PBEsol single point with optical matrix elements, in VASP, 6 runs (208 to 233 atoms): 2,370 to 5,080 s each on 32 vCPUs (AMD EPYC).", "LDA single point with optical matrix elements, in VASP, 6 runs (208 to 233 atoms): 1,721 to 5,705 s each on 32 vCPUs (AMD EPYC, Intel Xeon)."]}